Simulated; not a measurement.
{"formula": "CaMg2Au2Ga2", "space_group": "R-3m", "property": "electric field gradients and quadrupole couplings", "method": {"name": "r²SCAN", "program": "dft", "known_error": "These runs use's own PAW data, which differ from the ground state's."}, "notes": ["The gradients are for atoms at rest. Vzz is the tensor's principal value of largest size. A coupling is the size of eQVzz/h, for the isotope's tabulated quadrupole moment Q (Stone, IAEA, INDC(NDS)-0833, 2021).", "Spin–orbit coupling is left out, which can move the gradients at and beside Au. In our tests it moved some heavy elements' by next to nothing, and Bi's in Bi₂Se₃ by over half."], "caution": "Some of these results are doubtful; see the notes after them.", "structure": {"cell": {"a": 4.457, "c": 25.087}, "sites": [["Ca", "3a", 0, 0, 0], ["Mg", "6c", 0, 0, 0.1334], ["Au", "6c", 0, 0, 0.2457], ["Ga", "6c", 0, 0, 0.4108]], "relaxed_in": "r²SCAN", "starting_structure": "a calculated one from the Alexandria database"}, "values": {"sites": {"Ca": {"Vzz_1e21_V_per_m2": -0.05, "asymmetry": 0.0, "isotope": "43Ca", "quadrupole_coupling_size_MHz": 0.047, "highest_NQR_line_MHz": 0.01}, "Mg": {"Vzz_1e21_V_per_m2": 0.09, "asymmetry": 0.0, "isotope": "25Mg", "quadrupole_coupling_size_MHz": 0.454, "highest_NQR_line_MHz": 0.136}, "Au": {"Vzz_1e21_V_per_m2": 18.2, "asymmetry": 0.0, "Vzz_axis": "along c (towards a neighbouring Mg)", "isotope": "197Au", "quadrupole_coupling_size_MHz": 241, "highest_NQR_line_MHz": 120}, "Ga": {"Vzz_1e21_V_per_m2": 13.4, "asymmetry": 0.0, "isotope": "69Ga", "quadrupole_coupling_size_MHz": 55.2, "highest_NQR_line_MHz": 27.6}}}, "ground_state": {"method": "r²SCAN", "program": "dft", "energy_above_hull_meV_per_atom": 33, "magnetic_order": "none"}, "notes_on_the_results": {"notes": ["By Löwdin's projections in the DFT code, Au's d orbitals hold 9.65 electrons, and dxy + dx²−y² − (dxz + dyz)/2 − dz² is −0.05, with z along the axis of Vzz. These counts move charge from anions to cations, so they compare only between sites with like neighbours, and to about 0.03 electron. A positive imbalance makes Vzz more positive, but uneven p orbitals, which aren't counted, often outweigh it.", "The gradient at Au is less sure than the known error says. Those of linear gold(I) were 11 to 38% too small, and those of square-planar gold(III) up to 1.9 mm/s off, most of all where the measured one is near zero.", "At Ca, Mg and Ga, a coarser mesh of k-points may change the gradient by up to a quarter, or by 0.04 × 10²¹ V/m² where it is small."]}, "run_times": {"this_property": ["r²SCAN single point with electric field gradients (7 atoms, 2,916 k-points): 70 s on 4 vCPUs (Intel Xeon).", "r²SCAN single point with electric field gradients on a coarser k-mesh as a check (7 atoms, 1,372 k-points): 46 s on 4 vCPUs (Intel Xeon).", "r²SCAN single point (7 atoms, 722 k-points): 18 s on 4 vCPUs (AMD EPYC).", "Together these used 8.9 vCPU-minutes."]}}